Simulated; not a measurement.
{"formula": "NaSr2CeS4", "space_group": "P2/m", "property": "altermagnetism and spin splitting", "method": {"name": "r²SCAN+rVV10", "program": "dft", "known_error": "Its classing of a given order agreed with a second analysis for all 137 antiferromagnets in our tests, so it is as sure as the calculated order and structure."}, "notes": ["These values belong to the calculated collinear order, which may well not be the real one, and another order would have others.", "The remaining notes are on the crystal's structure and ground state.", "r²SCAN leaves the 4f electron of trivalent Ce at the Fermi level, which can make an insulator a metal. A partly filled 4f shell has several states in r²SCAN, and a calculation can end in one that is up to 0.1 eV per atom above the lowest.", "Beside the open 4f shell of trivalent Ce, Eu or Yb, the gap in r²SCAN+rVV10 usually opens at the 4f levels, and was 4 to 8 times too narrow in our tests on five oxides.", "r²SCAN+rVV10 can choose the wrong magnetic order, or give one to a crystal that really has none."], "caution": "The crystal's structure or ground state is in some doubt; see the notes after the results.", "values": {"is_altermagnet": false, "largest_spin_moment_within_a_sphere_μB": 1.0}, "structure": {"cell": {"a": 7.176, "b": 4.208, "c": 7.204, "beta": 108.84}, "sites": [["Na", "1a", 0, 0, 0], ["Sr", "1f", 0, 0.5, 0.5], ["Sr", "1g", 0.5, 0, 0.5], ["Ce", "1e", 0.5, 0.5, 0], ["S", "2m", 0.2575, 0, 0.7617], ["S", "2n", 0.2582, 0.5, 0.244]], "relaxed_in": "r²SCAN+rVV10", "starting_structure": "a calculated one from the Alexandria database"}, "ground_state": {"method": "r²SCAN+rVV10", "program": "dft", "energy_above_hull_meV_per_atom": 30, "magnetic_order": "antiferromagnetic", "kind_of_order_is_decided_in_this_method": false}, "notes_on_the_results": {"notes": ["In the calculated order, spins are opposed in all of the Ce–Ce pairs at 4.21 Å. The real crystal's pattern can be another.", "It isn't an altermagnet, since a translation takes one spin's atoms to the other's, which makes the two spins' bands the same at every k-point. None of the orders that were searched is one.", "The remaining notes are on the crystal's structure and ground state.", "The magnetic order is undecided, since the states that were compared may fill their orbitals differently."]}}